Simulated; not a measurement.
{"formula": "CsGeB3O7", "space_group": "Pna2_1", "property": "relaxed structure and ground state", "method": {"name": "PBE0", "program": "dft", "in_general": "The crystal is relaxed with density functional theory in a plane-wave PAW code, using PBE0, a hybrid functional with a quarter of exact exchange, with spin. DFT starts from a learned potential's guess (PET-MAD or PET-OMat) where that lies near the starting structure, and from the starting structure too where the guess goes far. A few collinear magnetic orders are tried wherever a moment survives, and the relaxation keeps the starting symmetry unless such an order lowers it. All this is at 0 K, for perfectly ordered crystals, without zero-point energy, spin–orbit coupling, a Hubbard U or long-range dispersion forces. Here r²SCAN relaxes each crystal first and searches its magnetic orders. PBE0 then relaxes it again on a coarser k-mesh, and its energy is corrected to the usual mesh by the change that r²SCAN shows between the two. In HSE06, where we tested it, that leaves an error of about 2 meV per atom in an insulator, and up to 20 in a metal. Where both functionals give a crystal no moments and a gap of over 0.15 eV, and r²SCAN shows that the coarser mesh displaces its structure, that is corrected in the same way."}, "values": {"volume_Å3_per_atom": 14.22, "density_g_per_cm3": 3.4, "formation_energy_eV_per_atom": -2.33, "band_gap_eV": 7.4, "least_direct_gap_eV": 7.4, "magnetic_order": "none"}, "structure": {"cell": {"a": 9.614, "b": 10.101, "c": 7.032}, "sites": [["Cs", "4a", 0, 0.1766, 0], ["Ge", "4a", 0.2264, 0.3881, 0.4866], ["B", "4a", 0.0467, 0.713, 0.9544], ["B", "4a", 0.1575, 0.562, 0.1893], ["B", "4a", 0.1757, 0.5091, 0.859], ["O", "4a", 0.0821, 0.6702, 0.1476], ["O", "4a", 0.0977, 0.6145, 0.8132], ["O", "4a", 0.1082, 0.8427, 0.9151], ["O", "4a", 0.1033, 0.2693, 0.4339], ["O", "4a", 0.192, 0.5414, 0.3759], ["O", "4a", 0.2029, 0.4768, 0.0486], ["O", "4a", 0.2356, 0.4241, 0.7316]], "relaxed_in": "PBE0", "starting_structure": "a measured one from the Crystallography Open Database", "before_relaxation": {"space_group": "Pna2_1", "cell": {"a": 9.542, "b": 9.823, "c": 7.009}, "sites": [["Cs", "4a", 0.0035, 0.173, 0], ["Ge", "4a", 0.2301, 0.3904, 0.4883], ["B", "4a", 0.0394, 0.7178, 0.9548], ["B", "4a", 0.1524, 0.5646, 0.1914], ["B", "4a", 0.1749, 0.5109, 0.8611], ["O", "4a", 0.0742, 0.6744, 0.1482], ["O", "4a", 0.0919, 0.6163, 0.8131], ["O", "4a", 0.1014, 0.8522, 0.9145], ["O", "4a", 0.1125, 0.2635, 0.432], ["O", "4a", 0.1875, 0.5469, 0.3796], ["O", "4a", 0.2008, 0.4781, 0.0514], ["O", "4a", 0.2386, 0.4247, 0.7342]]}}, "measured": ["Measured at an unlisted temperature: a = 9.542 Å, b = 9.823 Å and c = 7.009 Å (Kong et al., Inorganic Chemistry, 2008; COD 4306484). The relaxed volume is 4.0% larger. In the measured cell, the relaxed fractional coordinates put every atom within 0.12 Å of its measured place."], "notes_on_the_results": {"notes": ["Relaxed CsGeB₃O₇: space group Pna2_1, 48 atoms in the primitive cell, 14.22 Å³ per atom, 3.40 g/cm³", "Neighbours: Cs has 12 O at 3.03 to 3.95 Å and 1 Ge at 3.93 Å [2 more O at 4.21 to 4.25 Å]. Ge has 4 O (2 at 1.73 and 2 at 1.76 Å) [GeO₄ tetrahedron, angles 105 to 113°]. B1 has 4 O (2 at 1.46, 1 at 1.47 and 1 at 1.49 Å). B2 and B3 have 3 O at 1.34 to 1.40 Å. O1 and O2 have 2 B at 1.34 to 1.49 Å (124 to 125° apart) and 1 Cs at 3.03 to 3.19 Å. O3 has 1 B at 1.46 Å, 1 Ge at 1.73 Å (B–O–Ge 124°) and 2 Cs at 3.10 and 3.58 Å. O4 has 1 B at 1.46 Å, 1 Ge at 1.73 Å (B–O–Ge 125°) and 1 Cs at 3.34 Å. O5 has 1 B at 1.37 Å, 1 Ge at 1.76 Å (B–O–Ge 127°) and 2 Cs at 3.38 and 3.50 Å. O6 has 2 B at 1.38 and 1.40 Å (119° apart) and 2 Cs at 3.27 and 3.62 Å. O7 has 1 B at 1.37 Å, 1 Ge at 1.76 Å (B–O–Ge 138°) and 3 Cs (1 at 3.33, 1 at 3.86 and 1 at 3.95 Å). The shortest Cs–B distance is 3.41 Å.", "Formation energy: −2.330 eV per atom, from bcc Cs (space group Im-3m), Ge (space group Fd-3m), α-rhombohedral B (space group R-3m) and O₂ molecules.", "Magnetism: no moments.", "r²SCAN had relaxed the crystal to 13.80 Å³ per atom.", "Band gap (PBE0): 7.40 eV, direct, at Γ. On this structure r²SCAN's gap is 5.45 eV, and direct."]}, "run_times": {"this_calculation": ["The learned potential PET-MAD, first guess at the structure, which DFT may not use (48 atoms): 22 s on 4 vCPUs (AMD EPYC).", "r²SCAN single point, 3 runs (48 atoms): from 13 s (16 k-points, spin-polarised) to 69 s (72 k-points) on 16 vCPUs, summing to 1.9 min.", "r²SCAN single point (48 atoms, 8 k-points): 42 s on 4 vCPUs (Intel Xeon).", "r²SCAN relaxation (48 atoms, 16 k-points, 7 steps): 18 s on 16 vCPUs (AMD EPYC).", "PBE0 relaxation (48 atoms, 8 k-points, 8 steps): 3.4 min on 16 vCPUs (AMD EPYC).", "r²SCAN single point with band energies, 2 runs (48 atoms, 16 k-points): 17 s (bands at 4 k-points) and 59 s (bands at 47 k-points) on 16 vCPUs (AMD EPYC).", "PBE0 single point (48 atoms, 12 k-points): 81 s on 32 vCPUs (Intel Xeon).", "Together these used 2.6 vCPU-hours."]}}